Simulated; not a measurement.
{"fragment": "Cl", "formula": "Cl", "covered_by": "CH*, 8 in the cell, or 7.9 a nm²", "face": "RhAl(110)", "about": "Part of a network of reactions for the thermal atomic layer deposition of RhAl on itself. The slab was cut from the crystal at rev-vdW-DF2's lattice (a = 2.990 Å), and is 6.4 Å thick, with its lowest 50% of atoms held and Al and Rh outermost. In rev-vdW-DF2 it had the lowest surface energy of 8 endings of 5 low-index faces that aren't polar, each in its smallest cell, at chemical potentials midway between those of the film's equilibria with its two neighbouring solids. In rev-vdW-DF2's tests of this slab with Cl, CO and an adatom, a finer k-mesh than the energies' moved an energy of adsorption by up to 0.04 eV (2.3%), a wider cell (where the site was the same) by 0.009 eV (0.5%), and more held layers by 0.06 eV (3.7%), where the percentages are of those energies' mean size.", "method": "Plane-wave PAW DFT in our DFT code. rev-vdW-DF2 made the structures and vibrations, from starts that learned potentials proposed, and r²SCAN+rVV10, optB88-vdW and RPBE are single points on those structures. optB88-vdW is close kin to rev-vdW-DF2, so their agreement shows little. RPBE has no dispersion, so it binds large fragments too weakly, to the slab and to each other. A star marks what is adsorbed. Energies are electronic, with no zero-point energy unless they say so. PET-MAD ran with D3 dispersion. The slab is Al32Rh32, with its lowest 32 atoms held, in a cell of 1.01 nm² by 22.5 Å, with a dipole correction. Its k-mesh is 2×2 shifted for structures and 3×3 for energies, which are extrapolated from a Gaussian smearing of 0.2 eV. Each energy had a search for lower electronic states. rev-vdW-DF2's also tested for a magnet, and the other methods have spin only where it found one. In a bond or a structure the slab's atoms are marked (s) and the layer's (l), and z is from the slab's highest atom under the layer alone. Atoms count as bonded within 1.22 times the sum of their covalent radii plus 0.1 Å, and hollows of different stacking aren't told apart. Wavenumbers are with the slab held still, so by the reduced mass the stretch of a bond to one of its atoms is too low, by up to about half where that atom is much the lighter. The layer is held still too, so the stretch of a heavy atom's bond to one of its light atoms can be several times too low. The layer's copies are spectators, and whatever the equation names is added to them. Every structure has that same count, which stay whole on the slab but are arranged anew, and its energy is taken against the layer alone, as its own search arranged it, which needn't be the lowest way. What is added can squeeze the spectators into the rest of a small cell, which can cost more than on a wide face at this coverage. Only a metal atom that is added, bare or in a complex, may bond to spectators, and not if one of its ligands is their like. Any other bond to one counts as another species, and so as another step. Whether such a layer would form, or last at a process's temperature, isn't tested here.", "the_layer_alone_in_rev-vdW-DF2": {"copies_by_their_bonds": {"C to 1 Al and 2 Rh": 6, "C to 2 Al and 2 Rh": 2}}, "known_errors": ["Against 9 binding energies of H, O and small molecules on Ru, Rh and Ir, derived from measurements, the mean absolute error was 0.33 eV (29% of the mean size) in rev-vdW-DF2, 0.49 (43%) in r²SCAN+rVV10, 0.33 (29%) in optB88-vdW and 0.29 (25%) in RPBE. In rev-vdW-DF2, all of them were too strong. RPBE's error is mostly that of NH₃ and two alkanes, which it binds too weakly or not at all. In rev-vdW-DF2, 7 differences between them of over 0.2 eV (0.61 on average) were 25% off, and 100% had the right sign. So rev-vdW-DF2 missed our pass mark (0.2 eV and 25%, with differences under 50% off and 85% right in sign). Trends between faces are barely tested. No measured case had a halogen, a precursor or a large ligand, or was on Mo or a compound.", "That check is of clean faces. Among spectators only two values were checked, water's binding among O on Ru and CO's barrier to burning among O on Rh (with 0.44 of a layer, against the measured 0.5), and the mean absolute error was 0.18 eV (20% of the mean size) in rev-vdW-DF2, 0.33 (37%) in r²SCAN+rVV10, 0.18 (21%) in optB88-vdW and 0.27 (30%) in RPBE. These are too few for a pass.", "A lower arrangement may exist. A fragment that is no step's reactant has seldom had such a start.", "Of 161 random states and tops on covered faces, a search twice as long from another seed found one lower by over 0.1 eV for 29 (18%), by 1.12 eV at most, and only a higher one for 25. It found one for 1 of the 2 that had none.", "In 14 random cases with no spin in the narrower cells, VASP's r²SCAN+rVV10 gave the saddles' heights over their two ends within 0.008 eV of this program's on average (1.0% of their mean size), and 0.04 eV at worst."], "search": "The learned potential PET-MAD relaxed 128 starts, and then 64 changes to the lowest. Some were set aside, as two spectators came within bonding distance (44 starts). Another learned potential relaxed the lowest again. DFT relaxed 5 of the proposed structures.", "reaction": "Cl(g) → Cl*", "its_energy_eV": {"covered": {"rev-vdW-DF2": -3.61, "r²SCAN+rVV10": -3.65, "optB88-vdW": -3.7, "RPBE": -3.27, "range": "0.43 eV, 12% of their mean size (0.09 eV without RPBE)", "signs": "agree"}, "clean": {"rev-vdW-DF2": -3.55, "r²SCAN+rVV10": -3.69, "optB88-vdW": -3.5, "RPBE": -3.0}}, "rise_from_the_clean_face_eV": {"rev-vdW-DF2": -0.07, "r²SCAN+rVV10": 0.04, "optB88-vdW": -0.2, "RPBE": -0.27, "range": "0.31 eV, 214% of their mean size (0.24 eV without RPBE)", "signs": "differ"}, "in_rev-vdW-DF2": {"bonded": "Cl to 1 Al", "bonded_on_the_clean_face": "Cl to 1 Al and 2 Rh", "bonds_to_the_slab_Å": {"Cl1–Al(s)": [2.17]}, "bader_charge_e": -0.82, "work_function_eV": {"the_layer_alone": 4.37, "with_it": 5.11}, "to_the_nearest_spectators_Å": ["Cl1–H(l) 3.08", "Cl1–H(l) 3.08", "Cl1–H(l) 3.40"], "structure_Å": "Cl1 0.00 0.00 2.79; Al(s) 0.43 0.62 0.76; H(l) -1.26 2.60 1.71; H(l) 2.86 -0.32 1.71; H(l) -3.17 0.32 1.62"}, "notes_on_the_results": {"doubts": ["Cl*, with the layer, moves an atom of the slab by about 1.55 Å, so it doesn't simply lie on the face as that was cut."]}, "run_times": ["a search for a fragment's layers with the learned potential PET-MAD (96 atoms): 1,842 s on 16 vCPUs (AMD EPYC).", "anneals by molecular dynamics, and relaxations with a learned potential, and not DFT (80 atoms): 97 s on one shared H100.", "relaxations with a learned potential, and not DFT, 2 runs (80 to 81 atoms): 1 to 2 s each on one shared H100.", "rev-vdW-DF2 relaxation of a slab in our DFT code, 10 runs (80 to 81 atoms): 44 to 174 s each on 16 vCPUs (AMD EPYC, Intel Xeon).", "rev-vdW-DF2 single point on a slab in our DFT code, with a search for lower electronic states, 3 runs (80 to 81 atoms): 18 to 270 s each on 16 vCPUs (AMD EPYC, Intel Xeon).", "a search for a fragment's poses with the learned potential PET-MAD (65 atoms): 50 s on 16 vCPUs (Intel Xeon).", "a search for a fragment's poses among spectators with the learned potential PET-MAD (81 atoms): 549 s on 16 vCPUs (Intel Xeon).", "r²SCAN+rVV10 single point on a slab in our DFT code, with a search for lower electronic states, 2 runs (80 to 81 atoms): 78 to 108 s each on 16 vCPUs (AMD EPYC).", "optB88-vdW single point on a slab in our DFT code, with a search for lower electronic states, 2 runs (80 to 81 atoms): 47 to 48 s each on 16 vCPUs (AMD EPYC, Intel Xeon).", "RPBE single point on a slab in our DFT code, with a search for lower electronic states, 2 runs (80 to 81 atoms): 19 to 25 s each on 16 vCPUs (AMD EPYC).", "rev-vdW-DF2 force constants of an adsorbate by finite differences in our DFT code (81 atoms): 59 s on 16 vCPUs (AMD EPYC)."]}